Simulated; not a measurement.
{"formula": "Mg2FeWO6", "space_group": "P2_1/c", "property": "Bader charges", "method": {"name": "r²SCAN+U (U = 2.5 eV on Fe and 3 eV on W), with Bader's analysis of the density", "program": "our DFT code", "known_error": "In our tests on over 100 crystals, our DFT code's and VASP's mean charges of an element differed by 0.01 e in the median, and by about 0.3 e at most, in perchlorates, where our DFT code's match a calculation with all the electrons."}, "notes": ["A Bader charge is not an oxidation state: in a salt it's usually smaller, and in an alloy it also counts how the atoms share the space.", "Our own script averages the atoms' charges, and gives any maximum of the density on a bond between two like atoms of a non-metal or metalloid to those atoms.", "The values leave out spin–orbit coupling.", "The remaining notes are on the crystal's structure and ground state.", "In our tests on oxides, the gap in r²SCAN with a U missed measured ones by 0.5 eV on average, and was about as often too wide as too narrow.", "r²SCAN+U can choose the wrong magnetic order, or give one to a crystal that really has none."], "caution": "The crystal's structure or ground state is in some doubt; see the notes after the results.", "values": {"mean_charges_e": {"Mg": 1.77, "Fe": 1.5, "W": 3.22, "O": -1.38}, "mean_basin_volumes_Å3": {"Mg": 4.9, "Fe": 9.7, "W": 8.4, "O": 12.9}}, "structure": {"cell": {"a": 5.136, "b": 5.269, "c": 9.315, "beta": 123.26}, "sites": [["Mg", "4e", 0.2281, 0.0417, 0.7265], ["Fe", "2a", 0, 0, 0], ["W", "2d", 0.5, 0, 0.5], ["O", "4e", 0.147, 0.0982, 0.2771], ["O", "4e", 0.2257, 0.6765, 0.0444], ["O", "4e", 0.438, 0.2051, 0.0984]], "relaxed_in": "r²SCAN+U (U = 2.5 eV on Fe and 3 eV on W)", "starting_structure": "a calculated one from the Materials Project"}, "ground_state": {"method": "r²SCAN+U", "program": "our DFT code", "energy_above_hull_meV_per_atom": 67, "magnetic_order": "antiferromagnetic"}, "notes_on_the_results": {"notes": ["The remaining notes are on the crystal's structure and ground state.", "Another structure of this formula, one from the Materials Project in space group P1, lies 37 meV per atom below the crystal.", "The lowest calculated mixture of competing phases rests on the fitted energy of Fe, with which that metal's compounds are usually off by 0.1 eV for each of its atoms, and seldom by over 0.3. Alloys and other metal-rich compounds of Fe are left out in r²SCAN+U, and one of them might lower the mixture."]}, "run_times": {"this_property": ["Our DFT code, r²SCAN+U single point with Bader charges (40 atoms, 96 k-points, spin-polarised): 68 s on 16 vCPUs (AMD EPYC)."]}}